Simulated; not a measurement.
{"fragment": "IrCl(CO)3", "formula": "IrC3O3Cl", "covered_by": "Cl*, 6 in the cell, or 5.9 a nm²", "face": "IrAl(110)", "about": "Part of a network of reactions for the thermal atomic layer deposition of IrAl on itself. The slab was cut from the crystal at rev-vdW-DF2's lattice (a = 3.006 Å), and is 6.5 Å thick, with its lowest 50% of atoms held and Al and Ir outermost. In rev-vdW-DF2 it had the lowest surface energy, by only 1 to 3%, of 8 endings of 5 low-index faces that aren't polar, each in its smallest cell, at chemical potentials midway between those of the film's equilibria with its two neighbouring solids. In rev-vdW-DF2's tests of this slab with Cl, CO and an adatom, a finer k-mesh than the energies' moved an energy of adsorption by up to 0.04 eV (2.2%), a wider cell (where the site was the same) by 0.02 eV (1.0%), and more held layers by 0.08 eV (4.1%), where the percentages are of those energies' mean size.", "method": "Plane-wave PAW DFT in our DFT code. rev-vdW-DF2 made the structures and vibrations, from starts that learned potentials proposed, and r²SCAN+rVV10, optB88-vdW and RPBE are single points on those structures. optB88-vdW is close kin to rev-vdW-DF2, so their agreement shows little. RPBE has no dispersion, so it binds large fragments too weakly, to the slab and to each other. A star marks what is adsorbed. Energies are electronic, with no zero-point energy unless they say so. PET-MAD ran with D3 dispersion. The slab is Al32Ir32, with its lowest 32 atoms held, in a cell of 1.02 nm² by 25 Å, with a dipole correction. Its k-mesh is 2×2 shifted for structures and 3×3 for energies, which are extrapolated from a Gaussian smearing of 0.2 eV. Each energy had a search for lower electronic states. rev-vdW-DF2's also tested for a magnet, and the other methods have spin only where it found one. In a bond or a structure the slab's atoms are marked (s) and the layer's (l), and z is from the slab's highest atom under the layer alone. Atoms count as bonded within 1.22 times the sum of their covalent radii plus 0.1 Å, and hollows of different stacking aren't told apart. Wavenumbers are with the slab held still, so by the reduced mass the stretch of a bond to one of its atoms is too low, by up to about half where that atom is much the lighter. The layer is held still too, so the stretch of a heavy atom's bond to one of its light atoms can be several times too low. The layer's copies are spectators, and whatever the equation names is added to them. Every structure has that same count, which stay whole on the slab but are arranged anew, and its energy is taken against the layer alone, as its own search arranged it, which needn't be the lowest way. What is added can squeeze the spectators into the rest of a small cell, which can cost more than on a wide face at this coverage. Only a metal atom that is added, bare or in a complex, may bond to spectators, and not if one of its ligands is their like. Any other bond to one counts as another species, and so as another step. Whether such a layer would form, or last at a process's temperature, isn't tested here.", "the_layer_alone_in_rev-vdW-DF2": {"copies_by_their_bonds": {"Cl to 1 Al and 1 Ir": 4, "Cl to 2 Al and 1 Ir": 2}}, "known_errors": ["Against 9 binding energies of H, O and small molecules on Ru, Rh and Ir, derived from measurements, the mean absolute error was 0.33 eV (29% of the mean size) in rev-vdW-DF2, 0.49 (43%) in r²SCAN+rVV10, 0.33 (29%) in optB88-vdW and 0.29 (25%) in RPBE. In rev-vdW-DF2, all of them were too strong. RPBE's error is mostly that of NH₃ and two alkanes, which it binds too weakly or not at all. In rev-vdW-DF2, 7 differences between them of over 0.2 eV (0.61 on average) were 25% off, and 100% had the right sign. So rev-vdW-DF2 missed our pass mark (0.2 eV and 25%, with differences under 50% off and 85% right in sign). Trends between faces are barely tested. No measured case had a halogen, a precursor or a large ligand, or was on Mo or a compound.", "In all 26 whole reactions that were checked against tabulated enthalpies (of metal halides, carbonyls and RuO₄), all four methods put the way from the gaseous precursor to the film too far uphill, by a mean 1.6 to 1.9 eV a molecule (47% to 57% of the mean size). Their spread doesn't show this error, and how it's shared among the steps is unknown.", "That check is of clean faces. Among spectators only two values were checked, water's binding among O on Ru and CO's barrier to burning among O on Rh (with 0.44 of a layer, against the measured 0.5), and the mean absolute error was 0.18 eV (20% of the mean size) in rev-vdW-DF2, 0.33 (37%) in r²SCAN+rVV10, 0.18 (21%) in optB88-vdW and 0.27 (30%) in RPBE. These are too few for a pass.", "A lower arrangement may exist. A fragment that is no step's reactant has seldom had such a start.", "Of 161 random states and tops on covered faces, a search twice as long from another seed found one lower by over 0.1 eV for 29 (18%), by 1.12 eV at most, and only a higher one for 25. It found one for 1 of the 2 that had none.", "In 14 random cases with no spin in the narrower cells, VASP's r²SCAN+rVV10 gave the saddles' heights over their two ends within 0.008 eV of this program's on average (1.0% of their mean size), and 0.04 eV at worst."], "search": "The learned potential PET-MAD relaxed 56 starts, and then 32 changes to the lowest. The starts brought the free molecule down onto the layer or into a hole in it, or took its poses from the clean face, so a lower form may lie behind a barrier. One more had DFT's state on the clean face, held while the spectators settled. Some were set aside, as it bonded to a spectator (8 starts); it broke up (2 starts). Another learned potential relaxed the lowest again. DFT relaxed 7 of the proposed structures.", "reaction": "IrCl(CO)3(g) → IrCl(CO)3*", "its_energy_eV": {"covered": {"rev-vdW-DF2": -2.17, "r²SCAN+rVV10": -2.37, "optB88-vdW": -2.17, "RPBE": 0.13, "range": "2.50 eV, 146% of their mean size (0.20 eV without RPBE)", "signs": "differ, but only by RPBE's"}, "clean": {"rev-vdW-DF2": -3.05, "r²SCAN+rVV10": -3.49, "optB88-vdW": -2.91, "RPBE": -1.36}}, "rise_from_the_clean_face_eV": {"rev-vdW-DF2": 0.89, "r²SCAN+rVV10": 1.11, "optB88-vdW": 0.74, "RPBE": 1.48, "range": "0.74 eV, 70% of their mean size (0.37 eV without RPBE)", "signs": "agree"}, "entrance": "PET-MAD pressed the molecule through the layer onto the slab and lifted it off in several ways, and DFT relaxed only the highest point of the lowest one or two, with the height of its centre held and springs that keep its bonds from stretching far, which can raise it. A point whose layer then moved by over 0.8 Å is passed over, so the easiest way in may be lower. It lay 4.6 Å from the slab, and at -0.35 eV against the free molecule in rev-vdW-DF2. So no clear barrier over the gas was seen, but the potential may hide one further in. The layer moved by up to 0.4 Å in that relaxation, so a point further in may lie higher.", "in_rev-vdW-DF2": {"bonded": "Ir to 1 Al and 2 Ir; C to 1 Ir (×2); Cl to 1 Al and 1 Ir", "bonded_on_the_clean_face": "Ir to 1 Al and 2 Ir; C to 1 Al and 1 Ir; O to 1 Al; C to 1 Ir; Cl to 1 Al and 1 Ir", "bonds_to_the_slab_Å": {"Ir1–Al(s)": [2.52], "Ir1–Ir(s)": [2.87, 2.89], "C2–Ir(s)": [2.04], "C4–Ir(s)": [2.11], "Cl8–Ir(s)": [2.54], "Cl8–Al(s)": [2.58]}, "own_bonds_Å": {"Ir1–C2": 2.02, "C2–O3": 1.18, "Ir1–C4": 1.97, "C4–O5": 1.19, "Ir1–C6": 1.9, "C6–O7": 1.15, "Ir1–Cl8": 2.61}, "bader_charge_e": -1.02, "bader_charges_e": {"Ir1": 0.14, "C2": 0.81, "O3": -1.08, "C4": 0.78, "O5": -1.08, "C6": 1.0, "O7": -1.07, "Cl8": -0.52}, "work_function_eV": {"the_layer_alone": 5.52, "with_it": 6.08}, "wavenumbers_cm-1": "52 66 71 87 103 123 142 155 200 202 241 253 378 399 436 454 464 471 481 511 600 1774 1787 2036", "to_the_nearest_spectators_Å": ["O5–Cl(l) 2.91", "O3–Cl(l) 3.08", "C2–Cl(l) 3.10"], "structure_Å": "Ir1 0.00 0.00 1.98; C2 -1.91 -0.65 1.85; O3 -2.66 -0.96 2.72; C4 -0.28 1.95 1.96; O5 -0.39 2.75 2.82; C6 0.51 -0.09 3.81; O7 0.85 -0.15 4.91; Cl8 0.75 -2.49 1.82; Al(s) 0.89 -0.52 -0.32; Ir(s) -0.08 1.97 -0.14; Ir(s) -1.81 -0.55 -0.18; Al(s) -0.90 -2.95 -0.11; Ir(s) 1.80 -3.03 -0.42; Cl(l) 0.88 5.18 1.83; Cl(l) -2.73 -3.91 1.82; Cl(l) -4.22 1.42 1.69"}, "doubts": ["Some of these results are doubtful; see the notes after them."], "notes_on_the_results": {"doubts": ["In rev-vdW-DF2 1 of 7 starts of IrCl(CO)3* didn't stay as they were. The lowest of those became Ir(CO)3* + Cl*, 0.43 eV above the given state, which may be short-lived.", "In rev-vdW-DF2 4 of 5 starts of IrCl(CO)3* on the clean face didn't stay as they were. The lowest of those became Ir(CO)3* + Cl*, 0.40 eV below the given state, which may be short-lived.", "On PET-MAD 47 of 112 starts of IrCl(CO)3* on the clean face broke up, so it may split as it lands. Its state is only the lowest that stayed whole."]}, "run_times": ["a search for a fragment's layers with the learned potential PET-MAD (80 atoms): 2,032 s on 16 vCPUs (AMD EPYC).", "anneals by molecular dynamics, and relaxations with a learned potential, and not DFT (70 atoms): 112 s on one shared H100.", "relaxations with a learned potential, and not DFT, 2 runs (70 to 78 atoms): 1 to 2 s each on one shared H100.", "rev-vdW-DF2 relaxation of a slab in our DFT code, 12 runs (70 to 78 atoms): 52 to 210 s each on 16 vCPUs (AMD EPYC, Intel Xeon).", "rev-vdW-DF2 single point on a slab in our DFT code, with a search for lower electronic states, 7 runs (70 to 78 atoms): 19 to 614 s each on 16 vCPUs (AMD EPYC, Intel Xeon).", "a search for a fragment's poses with the learned potential PET-MAD (72 atoms): 858 s on 16 vCPUs (AMD EPYC).", "a search for a fragment's poses among spectators with the learned potential PET-MAD (78 atoms): 526 s on 16 vCPUs (AMD EPYC).", "a search for spectators' places around a held fragment with the learned potential PET-MAD (78 atoms): 68 s on 16 vCPUs (Intel Xeon).", "r²SCAN+rVV10 single point on a slab in our DFT code, with a search for lower electronic states, 4 runs (70 to 78 atoms): 173 to 500 s each on 16 vCPUs (Intel Xeon).", "optB88-vdW single point on a slab in our DFT code, with a search for lower electronic states, 4 runs (70 to 78 atoms): 33 to 80 s each on 16 vCPUs (AMD EPYC, Intel Xeon).", "RPBE single point on a slab in our DFT code, with a search for lower electronic states, 4 runs (70 to 78 atoms): 37 to 84 s each on 16 vCPUs (AMD EPYC, Intel Xeon).", "rev-vdW-DF2 force constants of an adsorbate by finite differences in our DFT code, 2 runs (78 atoms): 286 to 664 s each on 16 vCPUs (AMD EPYC, Intel Xeon).", "rev-vdW-DF2 relaxation with a molecule's height held in our DFT code, with the learned potential PET-MAD choosing the steps, 2 runs (78 atoms): 229 to 255 s each on 16 vCPUs (AMD EPYC, Intel Xeon)."]}